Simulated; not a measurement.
{"formula": "Ti7SiN8", "space_group": "Fm-3m", "property": "lattice thermal conductivity", "of": {"temperature_K": 300}, "method": {"name": "the phonons' Boltzmann equation with three-phonon, four-phonon and isotope scattering but none by electrons, and wave-like tunnelling between branches, on forces from r²SCAN", "program": "The DFT code, phono3py 4.13 and FourPhonon 1.3, with our own scripts for the force constants", "known_error": "In our test on six metals, against the lattice's part in published calculations that have the electrons' scattering, three came within 15% and three were about 2 to 4 times too high, and four carbides and nitrides that we checked for their high values were 4 to 9 times too high."}, "notes": ["The conductivity is the ordered model's. Scattering by disorder is left out, so the disordered alloy's may be several times lower, above all where it mixes unlike masses.", "The conductivity is a mean over directions, for the perfect lattice as it is at 0 K, whether or not that survives to this temperature.", "The force constants were fitted to the forces in 40 randomly displaced supercells, without the long-range forces of Born charges, which need a gap.", "In r²SCAN the crystal has no gap, or one of under 0.1 eV. Heat that electrons carry, which is most of a good metal's, is left out, and so is their scattering of phonons. In our test, InAs, InSb and black phosphorus, whose calculated gaps are under 0.1 eV, came within 13% of their measured conductivities. Cu, TiC and θ-TaN came within 15% of the lattice's part in published calculations that have that scattering, but W was 4 times as high. Al was about 2 to 3.5 times as high as published even without it. TiN, HfN, TaC and NbC, which were checked for their high values, were 4 to 9 times as high as published lattice parts.", "The strongest bonds set the cubic forces' share, which says little of a loosely held atom.", "The carriers' medians are weighted by the heat that each mode carries, and that of the free path needn't be the product of the other two. These medians follow whichever modes still carry the heat, so more scattering can raise them.", "Branches are counted from the lowest at each wavevector.", "The phonons' mesh has 343 wavevectors, and a listed mode's share of the heat is that of all its equivalent wavevectors together. The modes nearest Γ also stand for the longer waves that the mesh misses, so their shares, and those of the lowest frequencies, depend on the mesh.", "Tunnelling between branches is in the conductivity, and is left out of the shares of the heat and of the medians. Tunnelling isn't calculated again for any figure in grains, with one isotope or without four-phonon scattering.", "The grains' walls are taken to scatter every phonon.", "This cell is nearly made up of copies of a smaller one, whose branches it folds together, so tunnelling's share isn't settled. In our test, on structures that a learned potential relaxed and with its forces, practically pure MgO, Si and AlN in cells of 16 to 64 atoms got 11 to 25% less conductivity than in their own cells, and up to 22% of it counted as tunnelling, against under 1%.", "The heat capacity and the diffusivity too are the vibrations' alone.", "The supercells' electrons are smeared by 0.2 eV, which weakens any anomaly that comes from the Fermi surface.", "Wavevectors q are in the reciprocal axes of the conventional cell."], "values": {"conductivity_W_per_m_K": 18, "isotopically_pure_conductivity_W_per_m_K": 19, "conductivity_in_100_nm_grains_W_per_m_K": 8.8, "lattice_thermal_diffusivity_mm2_per_s": 5.6, "isochoric_heat_capacity_MJ_per_m3_K": 3.27, "heat_carriers": {"median_free_path_nm": 77, "median_speed_km_per_s": 5.3, "median_lifetime_ps": 14, "percent_of_heat_capacity_that_carries_half_the_heat": 0.46}, "frequency_below_which_heat_is_carried_cm-1": {"50%": 91, "90%": 172}, "percent_of_heat_by_frequency_cm-1": {"0 to 100": 51, "100 to 150": 31, "150 to 200": 10, "200 to 250": 3, "250 to 300": 3, "over 300": 2}, "percent_of_heat_by_branch": {"1": 32, "2": 21, "3": 38, "4": 0, "5": 0, "6": 0, "7 to 48": 8}, "modes_that_carry_the_most_heat": [{"branch": 3, "at": "q = (1/7, 1/7, 1/7)", "equivalent_wavevectors": 8, "frequency_cm-1": 91, "speed_km_per_s": 9.2, "lifetime_ps": 48, "percent_of_heat": 25.9}, {"branch": 1, "at": "q = (2/7, 2/7, 0)", "equivalent_wavevectors": 12, "frequency_cm-1": 86, "speed_km_per_s": 5.2, "lifetime_ps": 36, "percent_of_heat": 7.1}, {"branch": 1, "at": "q = (2/7, 0, 0)", "equivalent_wavevectors": 6, "frequency_cm-1": 62, "speed_km_per_s": 5.3, "lifetime_ps": 45, "percent_of_heat": 5.8}, {"branch": 2, "at": "q = (2/7, 0, 0)", "equivalent_wavevectors": 6, "frequency_cm-1": 62, "speed_km_per_s": 5.3, "lifetime_ps": 45, "percent_of_heat": 5.8}, {"branch": 3, "at": "q = (2/7, 2/7, 0)", "equivalent_wavevectors": 12, "frequency_cm-1": 148, "speed_km_per_s": 8.4, "lifetime_ps": 9.4, "percent_of_heat": 4.9}, {"branch": 1, "at": "q = (3/7, 1/7, 1/7)", "equivalent_wavevectors": 24, "frequency_cm-1": 104, "speed_km_per_s": 5.2, "lifetime_ps": 13, "percent_of_heat": 4.8}, {"branch": 1, "at": "q = (4/7, 2/7, 0)", "equivalent_wavevectors": 24, "frequency_cm-1": 132, "speed_km_per_s": 4.5, "lifetime_ps": 14, "percent_of_heat": 3.6}, {"branch": 2, "at": "q = (3/7, 1/7, 1/7)", "equivalent_wavevectors": 24, "frequency_cm-1": 106, "speed_km_per_s": 5.1, "lifetime_ps": 9.2, "percent_of_heat": 3.3}], "heat_capacity_weighted_anharmonic_linewidth_percent_of_frequency": 2.5, "cubic_forces_at_classical_thermal_displacements_percent_of_harmonic": 14, "four_phonon_percent_of_heat_carrying_phonons_scattering": 3, "tunnelling_percent_of_conductivity": null}, "structure": {"cell": {"a": 8.403}, "sites": [["Ti", "4a", 0, 0, 0], ["Ti", "24d", 0, 0.25, 0.25], ["Si", "4b", 0.5, 0.5, 0.5], ["N", "8c", 0.25, 0.25, 0.25], ["N", "24e", 0.2688, 0, 0]], "relaxed_in": "r²SCAN", "starting_structure": "an ordered model of a disordered alloy, made by putting other elements into a structure from the Materials Project or the Crystallography Open Database and relaxing it with the learned potential PET-OMat"}, "ground_state": {"method": "r²SCAN", "program": "dft", "energy_above_hull_meV_per_atom": 175, "magnetic_order": "none"}, "notes_on_the_results": {"notes": ["The conductivity would be 3% higher without four-phonon scattering, and unchanged in the relaxation-time approximation.", "Our own correction for the longest sound waves, which phono3py's mesh samples poorly, gives 21% of the conductivity.", "A separate calculation of its harmonic spectrum, by frozen waves, found no imaginary mode at its own wavevectors."]}, "run_times": {"this_property": ["Drawing of randomly displaced supercells: 1 s on 4 vCPUs (AMD EPYC).", "r²SCAN single point, 44 runs: from 16 s (48 atoms, 45 k-points) to 85 s (80 atoms, 4×4×4 k-mesh) on 16 vCPUs (AMD EPYC), summing to 30 min.", "phono3py and FourPhonon, phonon Boltzmann transport with three-phonon scattering and randomly sampled four-phonon processes, after a fit of force constants to given forces (16 atoms, 343 three-phonon q-points): 49 s on 16 vCPUs (AMD EPYC).", "Together these used 8.2 vCPU-hours."]}}